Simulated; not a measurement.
{"formula": "Mg2FeTeO6", "space_group": "P1", "property": "surface energy and band edges", "of": {"face": "(1 0 -1)", "terminations": ["O, with O at 0.26 Å and 2 Mg at 0.49 Å beneath it as cut", "2 O, with Fe at 0.32 Å beneath it as cut"]}, "method": {"name": "r²SCAN+U (U = 2.5 eV on Fe) on a slab", "program": "dft"}, "notes": ["Those differ slightly, which adds to the error of any difference between the runs, and can by itself fail a check.", "The cut breaks 7.0 Mg–O (2.01 to 2.07 Å), 3.5 Fe–O (2.08 Å) and 3.5 Te–O (1.92 Å) bonds per nm², for the two new faces together.", "The slab's two sides differ, so its energy and stress are their means, and any pair of numbers is in the order of the terminations.", "In the slab's middle, the orbitals that have a U started from the crystal's own filling. Near its faces they went on from a thinner slab's, which had started from that too. The free atoms were slightly shaken. The outer ions' other fillings weren't searched, and one may lie lower.", "The slab is bare and stoichiometric. A learned potential (PET-OMat) chose its cut and starting positions, from which r²SCAN+U relaxed it, with its middle held.", "The values leave out spin–orbit coupling.", "The remaining notes are on the crystal's structure and ground state.", "In our tests on oxides, the gap in r²SCAN with a U missed measured ones by 0.5 eV on average, and was about as often too wide as too narrow.", "r²SCAN+U can choose the wrong magnetic order, or give one to a crystal that really has none."], "caution": "Some of these results are doubtful; see the notes after them.", "structure": {"cell": {"a": 5.156, "b": 5.18, "c": 5.507, "alpha": 117.1, "beta": 91.07, "gamma": 119.43}, "sites": [["Mg", "1a", 0, 0, 0], ["Mg", "1a", 0.4911, 0.9807, 0.4755], ["Fe", "1a", 0.2818, 0.5599, 0.8455], ["Te", "1a", 0.7951, 0.5859, 0.3857], ["O", "1a", 0.0569, 0.4746, 0.1795], ["O", "1a", 0.1736, 0.0466, 0.6515], ["O", "1a", 0.4223, 0.1193, 0.1815], ["O", "1a", 0.5995, 0.7678, 0.6544], ["O", "1a", 0.6901, 0.7505, 0.1725], ["O", "1a", 0.8855, 0.472, 0.6578]], "relaxed_in": "r²SCAN+U (U = 2.5 eV on Fe)", "starting_structure": "a calculated one from the Alexandria database", "slab": {"atoms": 100, "thickness_A": 19.0, "surface_cell": {"a": 7.66, "b": 7.47, "gamma": 86.4}}}, "values": {"mean_surface_energy_J_per_m2": null, "ionisation_energy_eV": null, "electron_affinity_eV": null}, "ground_state": {"method": "r²SCAN+U", "program": "dft", "energy_above_hull_meV_per_atom": 61, "magnetic_order": "antiferromagnetic"}, "notes_on_the_results": {"notes": ["The slab, or the cell that it's set against, may not have kept the crystal's state of spins and orbitals, since the slab has under a quarter of that cell's gap. So its figures are unreliable, and none is given as a value."], "on_the_method": {"known_error": "None applies, since it gives no value."}}, "run_times": {"this_property": ["The learned potential PET-OMat, first guess at the structure, which DFT may not use (20 atoms): 10 s on 4 vCPUs (Intel Xeon).", "The learned potential PET-OMat, screening and relaxations of candidate slabs, 5 runs: from 58 s (at most 96 atoms, 1 face) to 6.3 min (at most 96 atoms, 12 faces) on 16 vCPUs, summing to 15 min.", "r²SCAN+U single point, 15 runs (spin-polarised): from 14 s (20 atoms, 4×4×4 k-mesh) to 25 min (60 atoms, 110 k-points, cell with vacuum) on 16 vCPUs (AMD EPYC), summing to 85 min.", "r²SCAN+U relaxation in a fixed cell, 7 runs (spin-polarised): from 24 s (20 atoms, 63 k-points, 6 steps) to 30 min (100 atoms, 25 k-points, cell with vacuum, 12 steps) on 16 vCPUs (AMD EPYC), summing to 51 min.", "r²SCAN+U single point with band energies, 2 runs (100 atoms, spin-polarised, cell with vacuum): 3.1 min (12 k-points, bands at 22 k-points) and 13 min (64 k-points, bands at 20 k-points) on 16 vCPUs (AMD EPYC).", "r²SCAN+U single point with band energies (20 atoms, 32 k-points, bands at 1 k-point, spin-polarised): 28 s on 4 vCPUs (AMD EPYC).", "HSE06 single point (20 atoms, 32 k-points, spin-polarised): 88 s on 16 vCPUs (AMD EPYC).", "PBEsol+U single point, 2 runs (20 atoms, 12 k-points, spin-polarised): 11 to 17 s each on 4 vCPUs (AMD EPYC).", "PBEsol+U search for the lowest filling of the orbitals (20 atoms, 12 k-points, spin-polarised, light settings): 43 s on 4 vCPUs (AMD EPYC).", "HSE06 single point, 2 runs (spin-polarised): 6.3 min (20 atoms, 32 k-points) and 3.3 h (60 atoms, 6 k-points, cell with vacuum) on 16 vCPUs (AMD EPYC).", "r²SCAN+U relaxation in a fixed cell (60 atoms, 25 k-points, spin-polarised, cell with vacuum, 4 steps): 42 min on 16 vCPUs (AMD EPYC).", "r²SCAN+U single point, 2 runs (spin-polarised, cell with vacuum): 29 min (60 atoms, 64 k-points) and 2.0 h (100 atoms, 9 k-points) on 32 vCPUs (AMD EPYC).", "r²SCAN+U single point, with its SCF unconverged (100 atoms, 9 k-points, spin-polarised, cell with vacuum): 25 min on 16 vCPUs (AMD EPYC).", "r²SCAN+U single point, with its SCF unconverged, 2 runs (100 atoms, 64 k-points, spin-polarised, cell with vacuum): 87 min to 4.4 h each on 32 vCPUs (Intel Xeon).", "r²SCAN+U single point, out of memory (100 atoms, 64 k-points, spin-polarised, cell with vacuum): 15 s on 32 vCPUs (AMD EPYC).", "Together these used 383 vCPU-hours.", "These runs were for 4 cuts of its faces together."]}}